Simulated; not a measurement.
{"formula": "Rb2TlCd2F7", "space_group": "I4/mmm", "property": "effective masses", "method": {"name": "r²SCAN without spin–orbit coupling or phonons, as the bare bands' conductivity masses, averaged over each edge's carriers at 300 K", "program": "The DFT code and BoltzTraP2 26.3.1", "known_error": "In our tests against HSE06 with spin–orbit coupling, r²SCAN's mean masses were 8% off for the electrons of 12 semiconductors and 13% off for the holes of nine, which were mostly too light."}, "notes": ["A carrier's mass is the harmonic mean over directions.", "The distance to the next band is the least at one k-point, among the states within 0.1 eV of the edge.", "Spin–orbit coupling on its heavy atoms can change the masses markedly.", "Values are capped at 50 mₑ. A heavier mass is only rough, and the interpolation's noise can make it far too light.", "Coordinates of k are in the reciprocal axes of the conventional cell.", "The remaining notes are on the crystal's structure and ground state.", "Without spin–orbit coupling, the gap in r²SCAN of a halide of Tl or Pb is typically about 10% too narrow."], "caution": "Some of these results are doubtful; see the notes after them.", "structure": {"cell": {"a": 4.414, "c": 22.635}, "sites": [["Rb", "4e", 0, 0, 0.1845], ["Tl", "2a", 0, 0, 0], ["Cd", "4e", 0, 0, 0.4022], ["F", "2b", 0, 0, 0.5], ["F", "4e", 0, 0, 0.305], ["F", "8g", 0, 0.5, 0.096]], "relaxed_in": "r²SCAN", "starting_structure": "a calculated one from the Alexandria database"}, "values": {"electron_mass_mₑ": 0.63, "electron_masses_by_direction_mₑ": {"in the ab plane": 0.63, "along c": 0.61}, "electron_density_of_states_mass_mₑ": 0.62, "effective_density_of_conduction_states_at_300_K_per_cm3": 1.2e+19, "conduction_bottom_at": "zone-boundary point k = (0, 0, 1)", "distance_to_the_next_conduction_band_eV": 0.68, "hole_mass_mₑ": 1.9, "hole_masses_by_direction_mₑ": {"in the ab plane": 1.3, "along c": "over 50"}, "hole_density_of_states_mass_mₑ": 6.9, "effective_density_of_valence_states_at_300_K_per_cm3": 4.5e+20, "valence_top_at": "zone-boundary point k = (0.5, 0.5, 0.5)", "distance_to_the_next_valence_band_eV": 0.0}, "ground_state": {"method": "r²SCAN", "program": "dft", "energy_above_hull_meV_per_atom": 22, "magnetic_order": "none"}, "notes_on_the_results": {"notes": ["Holes, whose edge lies at the zone-boundary point k = (0.5, 0.5, 0.5): 1.29 mₑ in the ab plane and 880 along c, with a harmonic mean of 1.94. Their density-of-states mass, with all bands and valleys, is 6.89 mₑ. Two bands meet at the edge, to within 5 meV.", "HSE06 puts the valence top at zone-boundary point k = (0.5, 0, 0.5), so the holes' masses may differ from these."]}, "run_times": {"this_property": ["r²SCAN single point with band energies, 3 runs (12 atoms, 49 k-points): from 6 s (bands at 1 k-point) to 18 s (bands at 85 k-points) on 4 vCPUs (Intel Xeon), summing to 35 s.", "r²SCAN single point with band energies, 4 runs (12 atoms, 49 k-points): from 7 s (bands at 177 k-points) to 37 s (bands at 320 k-points) on 16 vCPUs, summing to 73 s.", "BoltzTraP2, band interpolation and Boltzmann transport (12 atoms, 5 bands, 510 irreducible k-points): 12 s on 4 vCPUs (AMD EPYC).", "Together these used 23 vCPU-minutes."]}}